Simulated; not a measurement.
{"formula": "K2MnCl6", "space_group": "Fm-3m", "property": "lattice thermal conductivity", "of": {"temperature_K": 600}, "method": {"name": "the phonons' Boltzmann equation with three-phonon, four-phonon and isotope scattering but none by spins, and wave-like tunnelling between branches, on forces from r²SCAN+U", "program": "The DFT code, phono3py 4.13 and FourPhonon 1.3, with our own scripts for the force constants", "known_error": "In our tests near 300 K, some in PBEsol, crystals that were too anharmonic for this method or had imaginary modes came out at 0.3 to 4 times the measured value."}, "notes": ["Wavevectors q are in the reciprocal axes of the conventional cell.", "The remaining notes are on the crystal's structure and ground state.", "In our tests on five chlorides and bromides, the gap in r²SCAN with a U was up to 1.5 eV too narrow.", "r²SCAN+U can choose the wrong magnetic order, or give one to a crystal that really has none."], "caution": "Some of these results are doubtful; see the notes after them.", "values": {"conductivity_W_per_m_K": null}, "structure": {"cell": {"a": 9.711}, "sites": [["K", "8c", 0.25, 0.25, 0.25], ["Mn", "4a", 0, 0, 0], ["Cl", "24e", 0.2359, 0, 0]], "relaxed_in": "r²SCAN+U (U = 1.7 eV on Mn)", "starting_structure": "a measured one from the Crystallography Open Database"}, "ground_state": {"method": "r²SCAN+U", "program": "dft", "energy_above_hull_meV_per_atom": 0, "magnetic_order": "antiferromagnetic"}, "notes_on_the_results": {"notes": ["The conductivity isn't settled, since at 600 K the calculated widths of its phonons are on average 50.3% of their frequencies, counting none as over 100%, and we trust this perturbation theory only up to 8%. Without four-phonon scattering, whose calculated rates are unsure once they are so high, the mean width would be 20.4%. The fitted force constants give no imaginary phonon.", "The solution itself came to 0.28 W/(m K), as a mean over directions. That and the figures below may be far off, and count as no values. In our tests, crystals that were too anharmonic mostly came out at 0.4 to 0.9 times their measured conductivities, but CuI at 4 times. The force constants were fitted to the forces in 28 randomly displaced supercells, with Born charges found by perturbation theory with PBEsol+U, on the crystal as relaxed in that, with a U of 3.9 eV on Mn.", "The forces are those of the antiferromagnetic state that was calculated, at 0 K. Its spins then have less symmetry than the crystal, so the fit averages the force constants over their domains, and misses the harmonic forces by 1.0%. Heat that the spins carry is left out, and so is their scattering of phonons. That scattering would lower the lattice's part, above all where the spins are disordered. In our test at 300 K, MnF₂, MnO and MnTe, and NiO and Fe₂O₃ with a U, came out at 0.7 to 1.4 times their measured conductivities, but Cr₂O₃ at 3.4 times.", "The heat capacity is 1.60 MJ/(m³ K). In displacements as large as classical thermal motion's, the cubic forces are 29% of the harmonic ones. The strongest bonds set that figure, which says little of a loosely held atom. Over all the modes, most of which carry little heat, the phonons' widths are on average 50.3% of their frequencies, and would be 20.4% without four-phonon scattering. Four-phonon collisions make 57% of the scattering of those that carry the heat.", "Half of the heat is carried by phonons below 39 cm⁻¹, and nine tenths below 199, in a spectrum that reaches 374 and whose widest gap runs from 296 to 340. Half is carried by free paths of over 0.68 nm, in modes that hold 1.6% of the heat capacity. Half is carried by phonons that are faster than 1.7 km/s, and half by those that live longer than 0.36 ps. These medians follow whichever modes still carry the heat, so more scattering can raise them.", "By frequency, in steps of 50 cm⁻¹ from zero, the shares of the heat are 66, 20, 1, 4, 3, 1 and 2%, with 4% above 350. By branch, counted from the lowest at each wavevector, the first 6 carry 28, 22, 9, 3, 4 and 19%, and the other 21 together 15%.", "These are the 8 modes with the largest shares of the heat on this mesh of 1,331 wavevectors, each with its number of equivalent wavevectors, its frequency, speed and lifetime, and their joint share: branch 1 at q = (1/11, 1/11, 1/11), ×8, 10 cm⁻¹, 1.8 km/s, 5.2 ps, 4.8%; branch 2 at q = (1/11, 1/11, 1/11), ×8, 10 cm⁻¹, 1.8 km/s, 5.2 ps, 4.8%; branch 1 at q = (3/11, 1/11, 1/11), ×24, 20 cm⁻¹, 2.0 km/s, 1.8 ps, 4.5%; branch 1 at q = (2/11, 2/11, 0), ×12, 15 cm⁻¹, 1.6 km/s, 4.3 ps, 3.8%; branch 2 at q = (2/11, 2/11, 0), ×12, 19 cm⁻¹, 2.1 km/s, 1.5 ps, 2.3%; branch 1 at q = (2/11, 0, 0), ×6, 13 cm⁻¹, 2.1 km/s, 2.5 ps, 2.2%; branch 2 at q = (2/11, 0, 0), ×6, 13 cm⁻¹, 2.1 km/s, 2.5 ps, 2.2%; branch 6 at q = (4/11, 2/11, 0), ×24, 45 cm⁻¹, 2.7 km/s, 0.52 ps, 2.2%. The modes nearest Γ also stand for the longer waves that the mesh misses, so their shares, and those of the lowest frequencies, depend on the mesh. The four-phonon rates are sampled at random, so the lifetime and share of a mode that is scattered mostly that way can be far off.", "It would be 66% higher without four-phonon scattering, the same with one isotope of each element, and the same by relaxation times, which treat every collision as resisting the flow. Tunnelling between modes gives 76% of it, or 0.21 W/(m K), which is left out of the shares of the heat above. Our own correction for the longest sound waves, which phono3py's mesh samples poorly, gives 2% of the conductivity. In grains of 100 nm, whose walls scatter every phonon, it is 0.28 W/(m K), or 100% as much. That includes 0.21 W/(m K) of tunnelling, which was calculated again with the walls' scattering added to the modes' widths. Of the heat in those grains, tunnelling aside, half is carried below 39 cm⁻¹ and nine tenths below 199, and the lowest three branches carry 59%. Tunnelling isn't calculated again for the mean values without four-phonon scattering and with one isotope of each element, but is held at 0.21 W/(m K).", "By the fitted force constants, the lowest optical mode at Γ is 22 cm⁻¹, with 100% of its kinetic energy on Cl; and the lowest mode of the waves that double the cell, at X, is 23 cm⁻¹, moving the atoms mostly across the wavevector, with 100% of its kinetic energy on Cl. Under 40 cm⁻¹ the fit can be off by tens of cm⁻¹, and can hide a weak instability. A mode can be low because its atoms are heavy, so these shares needn't show which atom is held most loosely.", "At 600 K its phonons are strongly damped. Heat then also shifts their frequencies, which is left out, and can change the value by a third or more.", "In its harmonic spectrum, by frozen waves, a mode at Γ or on the zone's boundary is too soft, beside the calculation's noise, to be sure of its frequency or that it's real."]}, "run_times": {"this_property": ["Drawing of randomly displaced supercells: 1 s on 4 vCPUs (Intel Xeon).", "r²SCAN+U single point, 32 runs (spin-polarised): from 22 s (72 atoms, 4 k-points) to 2.4 min (90 atoms, 12 k-points) on 16 vCPUs, summing to 26 min.", "PBEsol+U single point, 3 runs (18 atoms, spin-polarised): from 16 s (36 k-points) to 28 s (128 k-points) on 4 vCPUs (AMD EPYC), summing to 65 s.", "PBEsol+U relaxation (18 atoms, 36 k-points, spin-polarised, 5 steps): 9 s on 16 vCPUs (AMD EPYC).", "PBEsol+U single point with band energies (18 atoms, 96 k-points, bands at 39 k-points, spin-polarised): 12 s on 16 vCPUs (AMD EPYC).", "PBEsol+U single point with band energies (18 atoms, 96 k-points, bands at 6 k-points, spin-polarised): 26 s on 4 vCPUs (AMD EPYC).", "PBEsol+U DFPT permittivity and Born charges with their ground state (18 atoms, 96 k-points, 384-point k-mesh for the field's response in a reduced basis, spin-polarised): 3.6 min on 16 vCPUs (AMD EPYC).", "phono3py and FourPhonon, phonon Boltzmann transport with three-phonon scattering and randomly sampled four-phonon processes, after a fit of force constants to given forces (9 atoms, 1,331 three-phonon q-points): 76 s on 16 vCPUs (AMD EPYC).", "Together these used 8.4 vCPU-hours."]}}